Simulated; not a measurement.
{"formula": "Y2Rh5Zn2Sn", "space_group": "P4/mbm", "property": "plasma frequency and Fermi velocity", "method": {"name": "r²SCAN", "program": "The DFT code and BoltzTraP2 26.3.1", "known_error": "In our tests on 28 metals, its plasma frequencies missed the measured ones by 13% in the median and were mostly too high, most of all in the magnets Fe and FeSn, at 1.7 and 2.6 times the measured."}, "notes": ["BoltzTraP2 interpolated the bands from 175 irreducible k-points. The sums over the Fermi surface are at 300 K, without spin–orbit coupling. The plasma frequency is Drude's, unscreened. All electrons are taken to have one mean free path λ, which isn't calculated. Correlations that make electrons heavier are left out."], "structure": {"cell": {"a": 9.634, "c": 3.621}, "sites": [["Y", "4g", 0.174, 0.674, 0], ["Rh", "2c", 0, 0.5, 0.5], ["Rh", "8j", 0.0682, 0.2059, 0.5], ["Zn", "4g", 0.3765, 0.8765, 0], ["Sn", "2a", 0, 0, 0]], "relaxed_in": "r²SCAN", "starting_structure": "a calculated one from the Alexandria database"}, "values": {"plasma_frequency_eV": 3.92, "rms_fermi_velocity_1e5_m_per_s": 4.52, "resistivity_times_mean_free_path_1e-16_ohm_m2": 15.2, "lowest_plasma_frequency_eV": 2.91, "highest_plasma_frequency_eV": 5.39, "resistivity_times_mean_free_path_along_best_axis_1e-16_ohm_m2": 8.49, "resistivity_times_mean_free_path_along_worst_axis_1e-16_ohm_m2": 25.3}, "ground_state": {"method": "r²SCAN", "program": "dft", "energy_above_hull_meV_per_atom": 0, "magnetic_order": "none"}, "notes_on_the_results": {"notes": ["The plasma frequency is 2.91 eV in the ab plane and 5.39 along c, with a root mean square of 3.92. On their own k-mesh, these sums have 0.48 states per eV and atom at the Fermi level.", "The resistivity times λ is 25.3 × 10⁻¹⁶ Ω m² in the ab plane and 8.49 along c, with a harmonic mean of 15.2."]}, "run_times": {"this_property": ["r²SCAN single point with band energies, 5 runs (20 atoms, 126 k-points): from 22 s (bands at 78 k-points) to 2.5 min (bands at 320 k-points) on 16 vCPUs (Intel Xeon), summing to 6.3 min.", "BoltzTraP2, band interpolation and Boltzmann transport, 3 runs (20 atoms, 10 bands): from 3 s (36 irreducible k-points) to 3 s (175 irreducible k-points) on 4 vCPUs (AMD EPYC), summing to 9 s.", "Together these used 1.7 vCPU-hours."]}}